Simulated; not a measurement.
{"formula": "Ti3Pd4Au2", "space_group": "P-1", "property": "Mössbauer parameters", "of": {"nucleus": "197Au"}, "method": {"name": "r²SCAN", "program": "dft", "known_error": "Those of linear gold(I) were 11 to 38% too small, and those of square-planar gold(III) up to 1.9 mm/s off, most of all where the measured one is near zero. These runs use the DFT code's usual PAW data, as the ground state did."}, "notes": ["The hyperfine field rests on the calculated magnetic order, leaves out its orbital and dipolar parts, which can be as large, and isn't given as a value. It has hardly been tested at this nucleus, and may be several times off.", "Spin–orbit coupling is left out, which can move the gradients at and beside Au. In our tests it moved some heavy elements' by next to nothing, and Bi's in Bi₂Se₃ by over half.", "The gradients are those of the magnetic state, whose order, uneven filling of the orbitals or slight distortion can give a site a gradient or an asymmetry that the structure's symmetry forbids.", "Where the asymmetry is near 1, the signs and Vzz's axis say little.", "The line was fitted to shifts from −1.47 to +2.45 mm/s, so one outside that range may be further off."], "caution": "The crystal's structure or ground state is in some doubt; see the notes after the results.", "values": {"sites": {"Au1": {"isomer_shift_mm_per_s": null, "quadrupole_splitting_mm_per_s": -0.55, "Vzz_1e21_V_per_m2": -4.84, "asymmetry": 0.62, "Vzz_axis": "at 84° to its shortest bond (to Ti)", "contact_hyperfine_field_T": null}, "Au2": {"isomer_shift_mm_per_s": null, "quadrupole_splitting_mm_per_s": 0.95, "Vzz_1e21_V_per_m2": 8.03, "asymmetry": 0.87, "Vzz_axis": "towards a neighbouring Au", "contact_hyperfine_field_T": null}}}, "structure": {"cell": {"a": 4.826, "b": 7.64, "c": 8.166, "alpha": 71.98, "beta": 83.33, "gamma": 79.77}, "sites": [["Ti", "2i", 0.071, 0.2073, 0.4499], ["Ti", "2i", 0.2792, 0.1378, 0.8721], ["Ti", "2i", 0.3965, 0.5404, 0.779], ["Pd", "2i", 0.056, 0.5731, 0.3296], ["Pd", "2i", 0.1757, 0.3579, 0.1042], ["Pd", "2i", 0.3921, 0.9116, 0.6594], ["Pd", "2i", 0.4979, 0.3132, 0.5588], ["Au", "2i", 0.1617, 0.9779, 0.2306], ["Au", "2i", 0.2724, 0.7519, 0.0069]], "relaxed_in": "r²SCAN", "starting_structure": "a calculated one from the Alexandria database"}, "ground_state": {"method": "r²SCAN", "program": "dft", "energy_above_hull_meV_per_atom": 58, "magnetic_order": "antiferromagnetic", "kind_of_order_is_decided_in_this_method": false}, "notes_on_the_results": {"notes": ["The parameters are for atoms at rest. Velocities are for the γ ray of 77.3 keV. The splitting has the sign of eQVzz, for the ground level's tabulated quadrupole moment Q of +547 mb (Stone, IAEA, INDC(NDS)-0833, 2021). A site's number counts its element's sites in the structure's order.", "At Au1 the isomer shift comes out as +3.96 mm/s.", "At Au1 the calculation gives a contact hyperfine field of size 3.3 T.", "At Au2 the isomer shift comes out as +3.87 mm/s.", "At Au2 the calculation gives a contact hyperfine field of size 13.6 T.", "By Löwdin's projections in the DFT code, Au1's d orbitals hold 9.58 electrons, and dxy + dx²−y² − (dxz + dyz)/2 − dz² is +0.01, with z along the axis of Vzz; Au2's d orbitals hold 9.58 electrons, and dxy + dx²−y² − (dxz + dyz)/2 − dz² is 0.00, with z along the axis of Vzz. These counts move charge from anions to cations, so they compare only between sites with like neighbours, and to about 0.03 electron. A positive imbalance makes Vzz more positive, but uneven p orbitals, which aren't counted, often outweigh it.", "The isomer shift is against a source in Pt, from the density at the nucleus by a straight line that is fitted to the measured shifts of 12 sites. It misses those by nearly a fifth of their range, so the shift isn't given as a value.", "The remaining notes are on the crystal's structure and ground state.", "The magnetic order is undecided, since the lowest states are too close to rank with confidence. DFT often gives a metal weak moments that the real one lacks, so this one's may not be real."]}, "run_times": {"this_property": ["r²SCAN single point with electric field gradients (36 atoms, 216 k-points, spin-polarised): 6.5 min on 60 vCPUs (Intel Xeon).", "r²SCAN single point with electric field gradients on a coarser k-mesh as a check (36 atoms, 108 k-points, spin-polarised): 7.9 min on 16 vCPUs (Intel Xeon).", "r²SCAN single point (36 atoms, 180 k-points, spin-polarised): 21 min on 16 vCPUs (Intel Xeon).", "Together these used 14 vCPU-hours."]}}